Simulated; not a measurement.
{"formula": "ZnInGaO4", "space_group": "Cmcm", "property": "point defect", "of": {"defect": "F on O's site", "site": ["O", "8f", 0, 0.2367, 0.5119]}, "method": {"name": "HSE06 supercell at one k-point, with the atoms held where r²SCAN left them after a search in PBEsol, and corrected for its size", "program": "VASP 6.6.1, with our DFT code for the band gap and the permittivities, and pydefect 0.10.1 for the correction", "known_error": "Twenty donors' levels were 0.13 eV from measured ones on average, but the eight deeper than 0.1 eV were 0.3 off and the worst 1.2."}, "notes": ["Charges from +1 to −1 were calculated, in a supercell of 84 atoms whose images lie 9.8 Å apart. There, at one mean-value k-point, away from Γ, VASP relaxed nine defect structures with PBEsol, and then, with r²SCAN, the best at each charge that the defect held. A relaxation stops, often at its first step in the second functional, once it is predicted to gain under 4 meV more in the first or 8 meV in the second, and that gain is counted. One that runs out of steps may have up to 50 meV left. The size correction (after Kumagai and Oba) uses a static permittivity of 9 to 23 by axis. Of two sites it is on the one that is lowest at a charge of +1, by 0.09 eV in PBEsol. Its other charges were started only there, and on another site its levels may differ.", "Only the nearest neighbours are listed, so longer bonds may be left out.", "The remaining notes are on the crystal's structure and ground state.", "The gap of an oxide of Zn, Cd, In or tetravalent Sn in r²SCAN is often half the real one."], "caution": "Some of these results are doubtful; see the notes after them.", "values": {"host_band_gap_eV": 2.74, "stable_charges": [1, 0], "transition_levels": [{"charges": "+1/0", "above_valence_band_eV": 2.72, "below_conduction_band_eV": 0.02, "kind": "shallow donor"}]}, "structure": {"cell": {"a": 5.797, "b": 8.96, "c": 6.419}, "sites": [["Zn", "4c", 0, 0.3383, 0.25], ["In", "4a", 0, 0, 0], ["Ga", "4c", 0, 0.6536, 0.25], ["O", "8f", 0, 0.2367, 0.5119], ["O", "8g", 0.2389, 0.5086, 0.25]], "relaxed_in": "r²SCAN", "starting_structure": "a calculated one from the Alexandria database"}, "ground_state": {"method": "r²SCAN", "program": "our DFT code", "energy_above_hull_meV_per_atom": 62, "magnetic_order": "none"}, "notes_on_the_results": {"notes": ["VASP then ran HSE06 on two of the defect's structures and on the perfect cell, with the atoms held. Those are the states that were stable in r²SCAN or might become so, and the hybrid hasn't tested any other charge. The valence-band top is the perfect cell's highest level, moved by r²SCAN's step from its k-point to the true top, and the gap of 2.7 eV is HSE06's by our DFT code.", "As the Fermi level rises through the gap, the defect's charge goes from +1 to 0. (+1/0) is shallow: no deeper state of its electron was found, and a hydrogen-like model with a calculated band mass of 0.22 free-electron masses binds it by roughly 0.021 eV. No negative state was found to be stable in the gap.", "Counting from the valence-band top, the study from r²SCAN's energies, in the same gap, has (+1/0) shallow, about 0.021 eV from the conduction-band bottom by a hydrogen-like model.", "At a charge of +1, it has 1 Ga at 1.92 Å, 1 Zn at 2.09 Å and 1 In at 2.32 Å, where O had 1 Ga at 1.82 Å, 1 Zn at 1.91 Å and 1 In at 2.12 Å.", "In HSE06 some of the charge is in a band at a charge of 0, so that state is left out.", "At a charge of −1 the extra electrons spread widely from each of the search's usual starting structures that settled in PBEsol, whose conduction band lies too low. So four distorted starting structures were relaxed again at a k-point where that band lies 0.96 eV higher. None gave a settled structure with those electrons localised in the gap. A DX centre isn't ruled out.", "These further numbers aren't settled. A state at a charge of 0 isn't counted, since some of the charge is in a band. If it is counted, then by HSE06's own states, at +1 and 0, (+1/0) lies 0.62 eV inside the conduction band. The energy of so spread an electron depends on the cell. At its one k-point, the perfect crystal's lowest empty level lies 0.94 eV above the conduction-band bottom, and the electron gains up to 0.13 eV by exchange with itself.", "A shallow level's depth isn't the hybrid's own, since the model takes its mass and permittivity from the study in r²SCAN. HSE06 often makes so wide a gap too narrow, by a few tenths of an eV or, in the widest, by over 2 eV, so levels may lie further from one edge or both than is given, and one just inside the true gap may be missed.", "The remaining notes are on the crystal's structure and ground state.", "Another structure of this formula, one from the Materials Project in space group R3m, lies 40 meV per atom below the crystal."]}, "run_times": {"this_property": ["Our DFT code, r²SCAN single point (14 atoms, 60 k-points): 9 s on 4 vCPUs (AMD EPYC).", "Our DFT code, HSE06 single point (14 atoms, 64 k-points): 37 s on 16 vCPUs (AMD EPYC).", "Our DFT code, r²SCAN single point with band energies (14 atoms, 180 k-points, bands at 4 k-points): 11 s on 4 vCPUs (AMD EPYC).", "Our DFT code, r²SCAN DFPT Γ-point phonons, permittivity and Born charges with their ground state (14 atoms, 96 k-points, further k-points of its own for the field's response): 45 s on 16 vCPUs (AMD EPYC).", "pydefect, finite-size charge corrections, 9 runs: 3 to 4 s each on 4 vCPUs (AMD EPYC), summing to 32 s.", "Its runs, timed or not, include those on the perfect crystal, and the semilocal search for the defect's structures."]}}